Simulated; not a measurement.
{"formula": "C4H4Mo2N2O6", "space_group": "Pbca", "property": "spin–orbit splittings at the band edges", "method": {"name": "r²SCAN with spin–orbit coupling", "program": "dft", "known_error": "In our tests on 11 semiconductors with no atom heavier than tellurium, r²SCAN's split-off energies were typically 5% under the measured ones (in Carrier and Wei, arXiv:cond-mat/0403409), while its gaps are usually too narrow, and its spin splittings have had only one test against measurement (Sakano et al., arXiv:1205.3005)."}, "notes": ["The bands, and so the gap, were made self-consistent with spin–orbit coupling, with no atom moved.", "The crystal has an inversion, which with time reversal keeps every level twofold, so no band's spins are split.", "The remaining notes are on the crystal's structure and ground state.", "The gap in r²SCAN+rVV10 is typically 20 to 30% too narrow, by our tests."], "values": {"r²SCAN_gap_without_the_coupling_eV": 1.3, "r²SCAN_gap_with_the_coupling_eV": 1.3, "valence_top_at": "Γ", "conduction_bottom_at": "Γ", "valence_spin_splitting_meV": 0, "valence_spin_splitting_coefficient_α_eV_Å": 0, "conduction_spin_splitting_meV": 0, "conduction_spin_splitting_coefficient_α_eV_Å": 0}, "structure": {"cell": {"a": 7.395, "b": 13.914, "c": 7.64}, "sites": [["Mo", "8c", 0.0527, 0.2265, 0.034], ["C", "8c", 0.0905, 0.5518, 0.8813], ["C", "8c", 0.1216, 0.0459, 0.4011], ["O", "8c", 0.0436, 0.2473, 0.2629], ["O", "8c", 0.0556, 0.1049, 0.0187], ["O", "8c", 0.2052, 0.7454, 0.4999], ["N", "8c", 0.0306, 0.0974, 0.5192], ["H", "8c", 0.1633, 0.594, 0.7852], ["H", "8c", 0.2211, 0.0831, 0.3224]], "relaxed_in": "r²SCAN+rVV10", "starting_structure": "a measured one from the Crystallography Open Database"}, "ground_state": {"method": "r²SCAN+rVV10", "program": "dft", "energy_above_hull_meV_per_atom": 180, "magnetic_order": "none"}, "notes_on_the_results": {"notes": ["Without the coupling, neither edge is a threefold level that lies clear of the other bands, so no split-off energy is given."]}, "run_times": {"this_property": ["r²SCAN single point, 2 runs (72 atoms): 9 s (18 k-points) and 16 s (48 k-points) on 16 vCPUs (AMD EPYC).", "r²SCAN single point with band energies, 2 runs (72 atoms, 18 k-points): 12 s (bands at 4 k-points) and 21 s (bands at 22 k-points) on 16 vCPUs (AMD EPYC).", "r²SCAN+SOC single point with band energies (72 atoms, 18 k-points, with a search for the band edges over many further k-points): 47 s on 16 vCPUs (AMD EPYC).", "Together these used 28 vCPU-minutes."]}}